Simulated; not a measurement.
{"material": "amorphous SiO₂/largely crystalline HfO₂ with an oxide layer of 75% P and 25% Ta", "family": "dipole layers between amorphous silica and largely crystalline hafnia", "design": {"dopant": "Ta", "codopant": "P", "share": 75}, "added_cations_1e14_per_cm2": {"P": 5.44, "Ta": 1.81}, "method": "Learned potentials made this structure. NEP89 quenched the two films, and PET-MAD relaxed them, and then, with every mass set to 25 u, melted the middle of the stack at 5000 K, held it at 3200 K for 4.5 ps, cooled it to 1400 K in 9 ps and then to 100 K, and relaxed it. r²SCAN at 500 eV (PAW, Γ point, dipole correction) then relaxed it for up to 12 steps, towards 0.12 eV/Å. Atoms tagged 0 stayed where the potentials put them, and those tagged 2 moved as one body. The undoped stacks' and crystalline oxides' values were calculated beforehand in the DFT code, with the same PAW files. A threshold shift is the vacuum step of a blank, which is the same stack with a layer of HfO₂, less this stack's. In trials with P alone, no chain of bonds joined the silica to the hafnia in 3 of 16 cells. The shift of such a cell is that of two separate faces with the oxide between them, and not of a bonded gate stack.", "check_against_measurements": "This method missed its check: for six elements, differences between mean shifts were 0.32 V off, where 0.25 was allowed and predicting no change gives 0.44. That supports a large change's direction, and not its size. The other quantities are unchecked.", "limits": "There is no silicon channel, gate metal or fixed charge, and the layer was put at the interface by hand. The potentials have no explicit long-range electrostatics. PET-MAD's energies favour large dipoles more than r²SCAN's do, so it probably exaggerates differences between layers. The slab's free faces can set its gap. The melt's height is fixed by an assumed volume for each oxide, which the added thickness mostly repeats.", "note": "This is one small glass. Its step scatters from glass to glass by 0.6 to 1.2 V, depending on the layer, so only the mean of many is a prediction. A state's shares are as the DFT code divides it among the atoms, and another division would give other shares.", "zero_of_the_shifts": "The blank only adds HfO₂ to HfO₂, which should shift nothing, yet its vacuum step lies 0.26 ± 0.05 V from that of the stack with no layer, for an unknown cause. So the zero of these shifts is unsure by about that much, and those from the blank were mostly more negative than the measured ones.", "r2SCAN": {"vacuum_step_hafnia_less_silica_eV": -1.009, "slab_gap_eV": 3.755, "highest_filled_state_shares": {"O": 0.96, "Si": 0.0, "Hf": 0.04, "P": 0.0, "Ta": 0.0}, "lowest_empty_state_shares": {"O": 0.35, "Si": 0.01, "Hf": 0.0, "P": 0.01, "Ta": 0.62}, "threshold_shift_V": -1.376, "largest_force_left_eV_per_angstrom": 0.487, "dopants": {"P": {"effective_coordination_number": 3.94, "oxygen_bond_angstrom": 1.534, "share_of_its_oxygens_on_Si": 0.22, "share_of_its_oxygens_on_Hf": 0.61}, "Ta": {"effective_coordination_number": 4.76, "oxygen_bond_angstrom": 1.912, "share_of_its_oxygens_on_Si": 0.56, "share_of_its_oxygens_on_Hf": 0.0}}, "Si_O_Si_bridges": 43, "oxygens_on_one_Si": 11, "O_O_bonds": 0}, "structure_from_the_learned_potentials": {"cell_angstrom": [10.5, 10.5, 30.0], "elements": "O Si Si Si O O O Si O O O Si Si O Si O Si Si Si O Si O O Si O O O Si Si O O O O O Si O O Si O O Si O O O O Si O O Si O O O O Si O Si O O O Si Si O O Si O O O O O O O O Hf O O Hf O O O O Hf O O Hf Hf O Hf O O O Hf O Hf O O O O O Hf O Hf O O O Hf O O Hf O O Hf Hf O O Hf O O O O Hf Hf O O O O Hf O Hf O O Hf O O O Hf O O O Hf O Hf O O Hf O P O O O O O Ta O O O O P O P O P O O O O O Ta O O P P O", "tags": "1110001111100100011011100101100111000101100000110010101100000111001000012121221112122112221111122121211122121111212222112211112222121122222211211111111111111111111111111111", "positions_angstrom": [[3.531, 2.942, 12.24], [4.027, 4.172, 11.448], [6.345, 7.449, 9.136], [1.159, 3.825, 5.939], [6.919, 7.622, 5.955], [6.469, 1.469, 6.176], [10.226, 3.962, 9.793], [9.597, 2.616, 10.47], [8.988, 1.207, 13.657], [7.607, 0.43, 11.419], [3.879, 9.949, 11.365], [8.874, 3.632, 6.265], [10.361, 4.846, 8.44], [6.32, 1.476, 13.616], [3.841, 4.795, 5.743], [1.033, 4.197, 7.526], [7.846, 0.888, 6.854], [7.237, 1.118, 9.952], [4.649, 9.985, 9.911], [4.77, 3.497, 5.344], [6.597, 6.015, 11.864], [10.028, 1.12, 9.967], [2.79, 9.481, 14.186], [8.081, 8.376, 6.839], [1.217, 0.791, 8.176], [7.412, 9.581, 13.595], [1.856, 8.238, 7.357], [5.571, 2.326, 14.777], [0.504, 10.482, 9.35], [8.982, 2.022, 6.558], [10.392, 9.069, 8.808], [2.952, 5.495, 11.769], [5.469, 8.586, 9.868], [6.367, 7.202, 12.963], [2.26, 1.358, 7.073], [3.602, 4.779, 7.342], [3.718, 9.927, 8.566], [7.591, 0.588, 13.052], [2.317, 4.683, 5.151], [7.966, 2.59, 10.212], [2.431, 3.059, 14.758], [7.567, 8.204, 8.398], [1.594, 2.268, 5.924], [10.159, 4.002, 5.313], [4.715, 6.122, 5.421], [6.066, 3.047, 6.227], [6.895, 7.941, 15.584], [5.628, 0.801, 9.854], [0.318, 7.854, 7.832], [0.245, 6.421, 8.606], [0.784, 0.287, 12.794], [8.157, 9.908, 6.297], [1.08, 2.308, 14.23], [4.162, 3.597, 8.284], [10.171, 2.701, 11.992], [7.254, 8.064, 14.055], [7.372, 3.883, 5.703], [3.384, 2.216, 7.885], [7.768, 0.681, 8.439], [3.17, 9.232, 7.19], [5.41, 7.195, 6.431], [4.089, 4.046, 9.817], [6.844, 6.494, 10.344], [0.003, 1.647, 13.193], [5.585, 6.609, 7.946], [2.811, 0.039, 6.297], [3.958, 2.45, 14.77], [9.612, 7.793, 6.711], [8.996, 4.578, 7.587], [4.389, 8.449, 6.499], [5.712, 3.369, 7.799], [0.008, 5.68, 13.193], [4.242, 0.011, 24.421], [4.409, 2.253, 20.894], [5.714, 0.012, 23.036], [5.878, 6.882, 20.332], [2.949, 8.769, 24.793], [8.234, 7.01, 22.842], [2.312, 4.593, 14.26], [7.029, 8.497, 21.183], [8.866, 2.4, 18.215], [8.238, 3.511, 22.843], [1.501, 8.852, 21.261], [4.242, 3.512, 24.424], [6.826, 5.264, 23.327], [7.82, 6.805, 19.446], [4.134, 8.922, 18.45], [5.709, 7.013, 23.034], [0.143, 1.761, 24.844], [0.142, 8.763, 24.846], [7.679, 7.301, 17.366], [2.458, 7.638, 18.55], [6.202, 3.457, 20.349], [6.959, 1.705, 21.188], [1.827, 5.272, 21.194], [2.989, 0.012, 22.835], [5.39, 8.76, 24.849], [1.446, 5.386, 17.277], [9.494, 3.511, 24.424], [7.074, 1.107, 18.394], [1.576, 5.266, 23.322], [1.74, 1.602, 21.138], [2.713, 10.289, 19.472], [9.443, 1.114, 19.752], [1.579, 1.764, 23.32], [0.458, 7.015, 23.031], [0.192, 7.006, 19.731], [6.829, 1.762, 23.329], [8.201, 3.244, 16.398], [8.179, 9.331, 18.44], [9.034, 7.425, 20.845], [0.551, 7.246, 17.588], [5.714, 3.513, 23.037], [4.123, 7.924, 20.445], [1.578, 8.764, 23.319], [0.463, 0.013, 23.03], [0.14, 5.263, 24.846], [5.387, 5.263, 24.849], [2.155, 3.139, 16.394], [2.986, 3.684, 20.657], [9.492, 7.012, 24.423], [8.24, 0.006, 22.843], [4.528, 4.911, 20.253], [9.369, 6.29, 17.328], [5.47, 10.148, 20.039], [7.588, 10.463, 20.33], [2.987, 3.514, 22.839], [9.497, 0.01, 24.423], [8.2, 5.264, 24.797], [8.203, 1.764, 24.798], [0.646, 0.009, 20.28], [2.947, 5.268, 24.793], [1.635, 7.878, 12.362], [6.78, 5.264, 21.247], [6.827, 8.762, 23.327], [2.982, 7.021, 22.837], [0.461, 3.514, 23.031], [2.95, 1.765, 24.792], [4.239, 7.014, 24.422], [5.39, 1.762, 24.849], [2.214, 7.153, 20.498], [9.437, 9.337, 20.811], [8.2, 8.761, 24.799], [3.882, 0.373, 20.94], [1.504, 9.957, 10.487], [1.482, 3.899, 17.566], [2.326, 3.582, 18.793], [8.127, 5.411, 12.312], [0.106, 3.312, 17.835], [5.25, 2.722, 18.445], [3.809, 8.624, 16.356], [2.18, 9.656, 12.224], [1.449, 7.966, 15.798], [7.792, 3.641, 19.241], [5.708, 7.6, 18.391], [6.337, 3.824, 14.79], [5.697, 1.453, 17.742], [4.741, 0.283, 17.678], [9.032, 5.842, 13.49], [8.774, 7.312, 13.837], [9.416, 9.778, 17.573], [8.632, 4.922, 14.689], [5.469, 4.888, 11.913], [0.253, 9.561, 18.378], [9.456, 8.615, 16.573], [3.243, 7.079, 14.359], [2.021, 6.123, 13.201], [6.942, 5.462, 16.562], [9.335, 0.666, 17.007], [2.831, 8.342, 15.244], [7.485, 4.36, 15.716], [6.008, 1.712, 16.221]]}, "structure_after_r2SCAN": {"cell_angstrom": [10.5, 10.5, 30.0], "elements": "O Si Si Si O O O Si O O O Si Si O Si O Si Si Si O Si O O Si O O O Si Si O O O O O Si O O Si O O Si O O O O Si O O Si O O O O Si O Si O O O Si Si O O Si O O O O O O O O Hf O O Hf O O O O Hf O O Hf Hf O Hf O O O Hf O Hf O O O O O Hf O Hf O O O Hf O O Hf O O Hf Hf O O Hf O O O O Hf Hf O O O O Hf O Hf O O Hf O O O Hf O O O Hf O Hf O O Hf O P O O O O O Ta O O O O P O P O P O O O O O Ta O O P P O", "tags": "1110001111100100011011100101100111000101100000110010101100000111001000012121221112122112221111122121211122121111212222112211112222121122222211211111111111111111111111111111", "positions_angstrom": [[3.284, 3.093, 12.343], [3.948, 4.224, 11.435], [6.352, 7.431, 9.127], [1.159, 3.825, 5.939], [6.919, 7.622, 5.955], [6.469, 1.469, 6.176], [10.192, 3.961, 9.775], [9.555, 2.609, 10.424], [9.06, 1.109, 13.531], [7.815, 0.198, 11.215], [3.9, 9.932, 11.341], [8.874, 3.632, 6.265], [10.361, 4.846, 8.44], [6.422, 1.131, 13.229], [3.841, 4.795, 5.743], [1.033, 4.197, 7.526], [7.846, 0.888, 6.854], [7.261, 1.057, 9.938], [4.664, 9.958, 9.903], [4.77, 3.497, 5.344], [6.635, 5.842, 11.759], [10.012, 1.136, 9.9], [2.814, 9.445, 14.052], [8.081, 8.376, 6.839], [1.217, 0.791, 8.176], [7.732, 9.318, 13.353], [1.856, 8.238, 7.357], [5.822, 2.031, 14.428], [0.489, 10.489, 9.324], [8.982, 2.022, 6.558], [10.392, 9.069, 8.808], [2.979, 5.561, 11.579], [5.482, 8.558, 9.867], [6.456, 7.026, 12.841], [2.26, 1.358, 7.073], [3.602, 4.779, 7.342], [3.718, 9.927, 8.566], [7.791, 0.337, 12.844], [2.317, 4.683, 5.151], [7.915, 2.552, 10.241], [2.758, 2.991, 14.077], [7.567, 8.204, 8.398], [1.594, 2.268, 5.924], [10.159, 4.002, 5.313], [4.715, 6.122, 5.421], [6.066, 3.047, 6.227], [6.975, 7.836, 15.402], [5.649, 0.773, 9.889], [0.318, 7.854, 7.832], [0.245, 6.421, 8.606], [0.74, 0.178, 12.665], [8.157, 9.908, 6.297], [1.256, 2.288, 13.873], [4.162, 3.597, 8.284], [10.146, 2.68, 11.918], [7.402, 7.857, 13.892], [7.372, 3.883, 5.703], [3.384, 2.216, 7.885], [7.768, 0.681, 8.439], [3.17, 9.232, 7.19], [5.41, 7.195, 6.431], [4.022, 3.867, 9.856], [6.808, 6.373, 10.252], [0.062, 1.594, 13.056], [5.585, 6.609, 7.946], [2.811, 0.039, 6.297], [4.262, 2.291, 14.358], [9.612, 7.793, 6.711], [8.996, 4.578, 7.587], [4.389, 8.449, 6.499], [5.712, 3.369, 7.799], [0.117, 5.54, 12.82], [4.509, -0.394, 23.932], [4.706, 1.883, 20.421], [5.981, -0.393, 22.547], [6.119, 6.473, 19.881], [3.216, 8.364, 24.304], [8.501, 6.606, 22.352], [2.468, 4.658, 14.084], [7.305, 8.102, 20.712], [9.218, 1.999, 17.792], [8.504, 3.106, 22.354], [1.773, 8.434, 20.779], [4.509, 3.107, 23.934], [7.093, 4.86, 22.838], [8.084, 6.404, 19.004], [4.411, 8.568, 18.05], [5.976, 6.608, 22.545], [0.41, 1.356, 24.355], [0.409, 8.358, 24.357], [7.935, 6.957, 16.993], [2.73, 7.26, 18.1], [6.528, 3.062, 19.899], [7.24, 1.296, 20.714], [2.093, 4.854, 20.705], [3.255, -0.392, 22.346], [5.657, 8.356, 24.36], [1.689, 5.001, 16.913], [9.761, 3.106, 23.935], [7.386, 0.71, 17.956], [1.842, 4.861, 22.833], [2.035, 1.198, 20.66], [3.003, 9.888, 19.031], [9.753, 0.701, 19.308], [1.846, 1.359, 22.831], [0.725, 6.61, 22.542], [0.464, 6.6, 19.264], [7.096, 1.357, 22.84], [8.434, 2.916, 16.079], [8.491, 8.936, 17.991], [9.313, 7.01, 20.388], [0.816, 6.813, 17.158], [5.981, 3.108, 22.548], [4.389, 7.533, 20.006], [1.845, 8.359, 22.83], [0.73, -0.392, 22.541], [0.407, 4.858, 24.357], [5.654, 4.858, 24.36], [2.537, 2.903, 15.837], [3.279, 3.304, 20.153], [9.759, 6.608, 23.934], [8.507, -0.399, 22.354], [4.81, 4.556, 19.776], [9.617, 5.917, 16.896], [5.738, 9.75, 19.592], [7.876, 10.055, 19.876], [3.253, 3.109, 22.35], [9.764, -0.395, 23.934], [8.467, 4.86, 24.308], [8.47, 1.359, 24.309], [0.939, -0.409, 19.812], [3.213, 4.863, 24.304], [1.55, 7.862, 12.191], [7.07, 4.87, 20.775], [7.094, 8.357, 22.838], [3.249, 6.617, 22.348], [0.728, 3.11, 22.542], [3.217, 1.36, 24.303], [4.506, 6.609, 23.933], [5.657, 1.357, 24.36], [2.494, 6.74, 20.028], [9.725, 8.914, 20.342], [8.467, 8.357, 24.31], [4.167, 0.016, 20.488], [1.562, 9.992, 10.383], [1.828, 3.487, 17.042], [2.665, 3.149, 18.284], [8.169, 5.21, 12.098], [0.467, 2.829, 17.295], [5.61, 2.384, 18.01], [3.965, 8.381, 16.01], [2.168, 9.597, 12.119], [1.729, 7.393, 15.192], [8.162, 3.213, 18.859], [5.965, 7.216, 17.97], [6.67, 3.472, 14.382], [6.013, 1.088, 17.326], [5.025, -0.049, 17.282], [9.168, 5.583, 13.228], [8.848, 6.984, 13.747], [9.718, 9.382, 17.102], [8.951, 4.516, 14.342], [5.467, 4.734, 11.862], [0.552, 9.164, 17.908], [9.759, 8.238, 16.091], [3.653, 7.125, 13.798], [2.087, 6.158, 13.086], [7.192, 5.184, 16.076], [9.622, 0.272, 16.55], [3.068, 8.142, 14.846], [7.769, 4.018, 15.343], [6.305, 1.342, 15.807]]}, "run_times": ["melt and quench of 2 cells with the learned potential PET-MAD, 64 runs (172 atoms): 2,113 to 5,304 s each on 4 vCPUs (AMD EPYC, Intel Xeon).", "r²SCAN relaxation, 128 runs (172 atoms): 117 to 1,075 s each on 16 vCPUs (AMD EPYC, Intel Xeon).", "HSE06 single point, 4 runs (172 atoms): 440 to 732 s each on 16 vCPUs (AMD EPYC, Intel Xeon)."]}